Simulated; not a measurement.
{"formula": "MgZr3O", "space_group": "Cmcm", "property": "relaxed structure and formation energy", "method": {"name": "r²SCAN", "program": "dft", "known_error": "On compounds other than oxides and halides in our tests, it missed measured formation enthalpies by 0.06 eV per atom and volumes by 1.6% on average. Its competing phases and elements may have used one too. Put on one zero, their energies agreed within 0.13 meV per atom in nine of ten, but about one magnetic run in fifty ended in another state."}, "notes": ["A learned potential took the relaxation's first steps, and DFT finished it. No distortion of lower symmetry was looked for, except any that an order of spins or orbitals brings, so the crystal may be unstable against one.", "The hull is built from a list of measured and predicted phases of these elements, in the same method. Most of those were relaxed by a learned potential and then loosely by DFT, which in a few left the potential's cell as it was.", "In our tests the cohesive energies of 22 transition metals missed by 0.4 eV per atom on average, and a compound carries its elements' errors in proportion.", "The states at the Fermi level are averaged over about 0.1 eV.", "A label such as Zr1 counts that element's sites, in the structure's order.", "The formation energy is relative to hcp Mg, ω-Zr (lower in r²SCAN than its usual form) and O₂ molecules.", "Our list of phases has no other structure of this formula, so none was compared."], "structure": {"cell": {"a": 3.322, "b": 11.809, "c": 9.435}, "sites": [["Mg", "4c", 0, 0.2521, 0.25], ["Zr", "4c", 0, 0.9759, 0.25], ["Zr", "8f", 0, 0.3755, 0.5249], ["O", "4a", 0, 0, 0]], "relaxed_in": "r²SCAN", "before_relaxation": {"source": "a calculated one from the Alexandria database", "space_group": "Cmcm", "cell": {"a": 3.344, "b": 11.831, "c": 9.475}, "sites": [["Mg", "4c", 0, 0.2519, 0.25], ["Zr", "4c", 0, 0.9758, 0.25], ["Zr", "8f", 0, 0.3748, 0.5249], ["O", "4a", 0, 0, 0]]}}, "values": {"formation_energy_eV_per_atom": -1.131, "energy_above_hull_meV_per_atom": 85, "cohesive_energy_eV_per_atom": 5.46, "band_gap_eV": 0.0, "states_at_fermi_level_per_eV_per_atom": 0.56, "unenhanced_sommerfeld_coefficient_mJ_per_K2_per_mol_of_atoms": 1.31, "density_g_per_cm3": 5.63, "volume_Å3_per_atom": 18.51, "magnetic_order": "none", "dimensions_of_bonding": 3, "is_polar": false, "nearest_neighbours_Å": {"Zr–O": 2.23, "Mg–Zr": 2.97}, "neighbours": {"Mg": "9 Zr at 2.97 to 3.26 Å and 2 Mg at 3.32 Å", "Zr1": "2 O at 2.38 Å (166° apart), 3 Mg (2 at 3.12 and 1 at 3.26 Å) and 10 Zr (4 at 3.22, 4 at 3.30 and 2 at 3.32 Å)", "Zr2": "2 O at 2.23 Å (96° apart), 3 Mg (1 at 2.97 and 2 at 3.09 Å) and 9 Zr at 2.98 to 3.43 Å", "O": "6 Zr (4 at 2.23 and 2 at 2.38 Å) [OZr₆ octahedron, angles 84 to 96°]"}, "lowest_mixture_of_other_formulas": [{"formula": "Zr3O", "space_group": "R-3c", "share_of_atoms": 0.6, "formation_energy_eV_per_atom": -1.52, "structure_is_from": "the Materials Project"}, {"formula": "MgZr", "space_group": "P4/nmm", "share_of_atoms": 0.3, "formation_energy_eV_per_atom": -0.023, "structure_is_from": "OQMD"}, {"formula": "MgO", "space_group": "Fm-3m", "share_of_atoms": 0.1, "formation_energy_eV_per_atom": -2.973, "structure_is_from": "the Materials Project"}], "energy_above_that_mixture_meV_per_atom": 85}, "notes_on_the_results": {"notes": ["No lower state came from starting with parallel spins."]}, "run_times": {"relaxation_and_ground_state": ["The learned potential PET-MAD, first guess at the structure, which DFT may not use (10 atoms): 11 s on 4 vCPUs (AMD EPYC).", "r²SCAN single point, 5 runs (10 atoms): from 5 s (180 k-points, light settings) to 13 s (576 k-points) on 4 vCPUs (AMD EPYC), summing to 48 s.", "r²SCAN relaxation (10 atoms, 192 k-points, 6 steps): 21 s on 4 vCPUs (Intel Xeon 6975P-C).", "r²SCAN single point with band energies (10 atoms, 288 k-points, bands at 242 k-points): 37 s on 4 vCPUs (Intel Xeon 6975P-C).", "Together these used 7.8 vCPU-minutes."]}}